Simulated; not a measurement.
{"formula": "Ca5Ga2Sb6", "space_group": "Pbam", "property": "point defect", "of": {"defect": "Se on Sb's site", "site": ["Sb", "4h", 0.1553, 0.0922, 0.5]}, "method": {"name": "HSE06 supercell at one k-point, with the atoms held where r²SCAN+rVV10 left them after a search in PBEsol, and corrected for its size", "program": "VASP 6.6.1, with our DFT code for the band gap and the permittivities, and pydefect 0.10.1 for the correction"}, "notes": ["Only the nearest neighbours are listed, so longer bonds may be left out.", "The remaining notes are on the crystal's structure and ground state.", "The ground state's band edges weren't searched for again with spin–orbit coupling, so its gap with that may be too wide. The ground state's two gaps alone don't show whether spin–orbit coupling has inverted the bands."], "caution": "Some of these results are doubtful; see the notes after them.", "values": {"host_band_gap_eV": 0.37, "stable_charges": [1, 0], "further_charges_may_be_stable": true, "transition_levels": [{"charges": "+1/0", "above_valence_band_eV": null, "below_conduction_band_eV": null}]}, "structure": {"cell": {"a": 12.056, "b": 13.959, "c": 4.439}, "sites": [["Ca", "2a", 0, 0, 0], ["Ca", "4g", 0.0914, 0.2475, 0], ["Ca", "4g", 0.1726, 0.516, 0], ["Ga", "4h", 0.1704, 0.7113, 0.5], ["Sb", "4g", 0.1624, 0.8219, 0], ["Sb", "4h", 0.0242, 0.4002, 0.5], ["Sb", "4h", 0.1553, 0.0922, 0.5]], "relaxed_in": "r²SCAN+rVV10", "starting_structure": "a calculated one from the Materials Project"}, "ground_state": {"method": "r²SCAN+rVV10", "program": "our DFT code", "energy_above_hull_meV_per_atom": 0, "magnetic_order": "none"}, "notes_on_the_results": {"notes": ["Charges from +1 to −1 were calculated, in a supercell of 78 atoms whose images lie 12.1 Å apart. There, at one mean-value k-point, away from Γ, VASP relaxed 14 defect structures with PBEsol, and then, with r²SCAN+rVV10, the best at each charge that the defect held. A relaxation stops, often at its first step in the second functional, once it is predicted to gain under 4 meV more in the first or 8 meV in the second, and that gain is counted. One that runs out of steps may have up to 50 meV left. The size correction (after Kumagai and Oba) uses a static permittivity of 17 to 21 by axis, from our DFT code's perturbation theory with r²SCAN. That functional gives this crystal a direct gap of only 0.14 eV, so the permittivity is a rough one, from a coarse k-mesh that avoids the points of high symmetry. Of three sites it is on the one that is lowest at a charge of +1, by 0.37 and 0.66 eV in PBEsol. Its other charges were started only there, and on another site its levels may differ.", "VASP then ran HSE06 on two of the defect's structures and on the perfect cell, with the atoms held. Those are the states that were stable in r²SCAN or might become so, and the hybrid hasn't tested any other charge. The valence-band top is the perfect cell's highest level, moved by r²SCAN's step from its k-point to the true top, and the gap of 0.4 eV is HSE06's by our DFT code. These values leave out spin–orbit coupling, which narrows the ground state's gap by 0.04 eV.", "As the Fermi level rises through the gap, the defect's charge goes from +1 to 0. (+1/0) isn't settled: at a charge of 0, not every starting structure settled in the search for a distortion that traps its electron. It isn't known whether the defect can turn negative.", "Counting from the valence-band top, the study from r²SCAN+rVV10's energies, in the same gap, has (+1/−1) unsettled at 0.35 eV.", "At a charge of +1, it has 1 Ga at 2.65 Å and 6 Ca at 3.12 to 3.21 Å, where Sb had 1 Ga at 2.68 Å and 6 Ca at 3.18 to 3.22 Å.", "The remaining notes are on the crystal's structure and ground state.", "In r²SCAN+rVV10, a gap as narrow as this crystal's is often half the real one, or less."], "on_the_method": {"known_error": "Twenty donors' levels were 0.13 eV from measured ones on average, but the eight deeper than 0.1 eV were 0.3 off and the worst 1.2."}}, "run_times": {"this_property": ["Our DFT code, r²SCAN single point (26 atoms, 12 k-points): 32 s on 4 vCPUs (AMD EPYC).", "Our DFT code, r²SCAN single point (26 atoms, 81 k-points): 24 s on 16 vCPUs (AMD EPYC).", "Our DFT code, r²SCAN single point with band energies, 4 runs (26 atoms, 40 k-points): from 21 s (bands at 7 k-points) to 43 s (bands at 71 k-points) on 16 vCPUs (AMD EPYC), summing to 1.8 min.", "Our DFT code, HSE06 single point with band energies, 3 runs (26 atoms, 12 k-points): from 6.2 min (bands at 3 k-points) to 8.9 min (bands at 6 k-points) on 32 vCPUs (AMD EPYC), summing to 22 min.", "Our DFT code, r²SCAN single point with band energies (26 atoms, 32 k-points, bands at 4 k-points): 18 s on 16 vCPUs (AMD EPYC).", "Our DFT code, r²SCAN DFPT permittivity and Born charges with their ground state (26 atoms, 12 k-points): 11 min on 16 vCPUs (AMD EPYC).", "Our DFT code, r²SCAN DFPT Γ-point phonons with their ground state (26 atoms, 12 k-points): 43 min on 16 vCPUs (AMD EPYC).", "pydefect, finite-size charge corrections, 15 runs: 2 to 4 s each on 4 vCPUs (AMD EPYC), summing to 42 s.", "Its runs, timed or not, include those on the perfect crystal, and the semilocal search for the defect's structures."]}}